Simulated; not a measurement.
{"formula": "C7H9AgF4O4S2", "space_group": "P-1", "property": "refractive index and optical absorption", "method": {"name": "r²SCAN+rVV10 by independent particles, moved to HSE06's gap, without excitons, local fields, phonons or spin–orbit coupling", "program": "dft", "known_error": "In our tests on three crystals of molecules or rare-gas atoms the refractive index was 6 to 9% too high, partly because their relaxed cells are denser than the measured ones."}, "notes": ["Local fields, which are strong in a molecule or a molecular ion, would lower the index most along its bonds, and can halve the birefringence, though they hardly changed a carbonate's.", "The onsets rest on HSE06's gap, which is too narrow in such crystals, and leave out excitons, which lower a real edge and so take back much of that error, or reverse it. In our two tests, that gap lay 0.3 and 0.4 eV above the measured edge of absorption.", "Coordinates of k are in the reciprocal axes of the conventional cell.", "The remaining notes are on the crystal's structure and ground state.", "r²SCAN+rVV10 puts Cu's and Ag's filled d levels too high, so such a compound's gap is typically 0.6 to 1.1 eV too narrow, and can close."], "values": {"refractive_index_at_long_wavelengths": 1.68, "electronic_permittivity": 2.83, "refractive_index_at_589_nm": 1.71, "refractive_index_at_589_nm_by_polarisation": {"at 34° from b": 1.65, "at 48° from c": 1.7, "at 38° from a": 1.77}, "birefringence_at_long_wavelengths": 0.115, "birefringence_at_589_nm": 0.122, "abbe_number": 39, "onset_of_direct_absorption_at_1_per_μm_eV": 4.34, "onset_above_band_gap_eV": 0.06, "onset_of_direct_absorption_at_10_per_μm_eV": 5.88, "direct_absorption_at_589_nm_per_μm": 0, "efficiency_of_an_ideal_solar_cell_0.5_μm_thick_by_direct_absorption_percent": 0.0}, "structure": {"cell": {"a": 6.565, "b": 8.11, "c": 10.845, "alpha": 88.03, "beta": 83.77, "gamma": 84.88}, "sites": [["Ag", "2i", 0.1863, 0.4655, 0.0636], ["H", "2i", 0.0152, 0.1515, 0.3966], ["H", "2i", 0.0438, 0.3682, 0.3722], ["H", "2i", 0.0716, 0.6933, 0.3255], ["H", "2i", 0.0935, 0.8772, 0.0471], ["H", "2i", 0.2594, 0.2205, 0.3408], ["H", "2i", 0.2659, 0.6048, 0.7482], ["H", "2i", 0.3036, 0.8196, 0.745], ["H", "2i", 0.302, 0.981, 0.9671], ["H", "2i", 0.3376, 0.865, 0.1064], ["C", "2i", 0.0939, 0.2442, 0.3394], ["C", "2i", 0.2231, 0.2593, 0.7887], ["C", "2i", 0.2324, 0.7197, 0.7983], ["C", "2i", 0.259, 0.8726, 0.0228], ["C", "2i", 0.3439, 0.1738, 0.6731], ["C", "2i", 0.358, 0.6445, 0.3486], ["C", "2i", 0.4667, 0.2935, 0.5864], ["O", "2i", 0.0561, 0.3407, 0.7689], ["O", "2i", 0.1811, 0.7221, 0.3831], ["O", "2i", 0.303, 0.2424, 0.8862], ["O", "2i", 0.3991, 0.539, 0.2707], ["S", "2i", 0.0431, 0.2275, 0.1802], ["S", "2i", 0.3502, 0.6866, 0.9402], ["F", "2i", 0.2132, 0.104, 0.6056], ["F", "2i", 0.3338, 0.4236, 0.5565], ["F", "2i", 0.4615, 0.7849, 0.5195], ["F", "2i", 0.482, 0.0504, 0.7083]], "relaxed_in": "r²SCAN+rVV10", "starting_structure": "a measured one from the Crystallography Open Database"}, "ground_state": {"method": "r²SCAN+rVV10", "program": "dft", "energy_above_hull_meV_per_atom": 245, "magnetic_order": "none"}, "notes_on_the_results": {"notes": ["Every transition is moved up by 1.08 eV, which makes the least direct gap 4.33 eV, as in HSE06. The band gap in HSE06 is 4.28 eV, and without phonons nothing is absorbed between the two.", "The transition across r²SCAN+rVV10's least direct gap, at the zone-boundary point k = (0.5, 0.5, 0.5), is weak: its Kane energy 2|p|²/m is 0.15 eV, as a mean over polarisations. The first transition at that point whose mean Kane energy is 1 eV or more lies 2.83 eV higher.", "Some polarisation reaches 1 per μm at 4.33 eV, and at 4.98 eV all of them do, a spread of 0.65 eV. The first polarisation lies at 27° from a and the last at 29° from b, 87° apart.", "Up to 11 eV, the mean ε₂, smoothed by 0.1 eV, has peaks of 0.36 at 4.5 eV, 1.1 at 6.1 eV, 2.6 at 7.7 eV and 2.7 at 9.9 eV.", "The remaining notes are on the crystal's structure and ground state.", "Its volume ends 5% smaller than in the measured structure from which it began. The calculation leaves out thermal and zero-point expansion."]}, "run_times": {"this_property": ["HSE06 single point with band energies (54 atoms, 12 k-points, bands at 7 k-points): 45 s on 16 vCPUs (AMD EPYC).", "r²SCAN+rVV10 single point with independent-particle optics (54 atoms, 36 k-points, 18-point k-mesh for the optics, 255 bands, k·p interpolation between the k-points): 50 s on 16 vCPUs (AMD EPYC).", "r²SCAN+rVV10 single point with independent-particle optics (54 atoms, 36 k-points, 1 k-point for the optics, 77 empty bands): 38 s on 16 vCPUs (AMD EPYC).", "Together these used 35 vCPU-minutes."]}}